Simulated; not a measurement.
{"series": "Ions by the loss of Cl from CH2ClX, in the gas", "what_changes": "the ligand X", "about": "These values are gathered from the members' own records, and the series may have further members that aren't given here. A pair of members is compared in the methods that have both. The methods disagree on it if two put it in opposite orders, each by more than any stated margin, and it's otherwise too close to tell if one is within that margin. Signs are counted likewise. A percentage is null where the mean size is within the margin. Agreement between methods doesn't show that they're right.", "quantities": [{"quantity": "the threshold at 0 K of dissociative attachment, with the electron on what is lost, in eV", "methods_and_checks": ["A threshold is the least energy that an electron has to bring for the parts at rest, with no barrier or resonance calculated, and a negative one means that the step gives out energy. Single points in PySCF, in a triple-zeta basis with diffuse functions (quadruple zeta for CCSD(T)), on ωB97X-D3(BJ) structures, with a shared spin–orbit shift and, unless the value is vertical, zero-point energy. A member may never have been made. Each ion has the lowest form that any start reached. Other isomers weren't searched for, and may lie lower. Thresholds of attachment aren't checked against measurements."], "members": [{"member": "e⁻ + CH2FCl → CH2F + Cl⁻ (X = F)", "ωB97M-V": 0.04, "PBE0-D3(BJ)": 0.04, "r²SCAN-D4": -0.1, "B2GP-PLYP-D3(BJ)": -0.02, "CCSD(T)": 0.04}, {"member": "e⁻ + CH2ClBr → CH2Br + Cl⁻ (X = Br)", "ωB97M-V": -0.19, "PBE0-D3(BJ)": -0.18, "r²SCAN-D4": -0.35, "B2GP-PLYP-D3(BJ)": -0.22, "CCSD(T)": -0.19}, {"member": "e⁻ + CH2ClI → CH2I + Cl⁻ (X = I)", "ωB97M-V": -0.2, "PBE0-D3(BJ)": -0.19, "r²SCAN-D4": -0.37, "B2GP-PLYP-D3(BJ)": -0.23, "CCSD(T)": -0.21}], "agreement": {"margin": 0.05, "all methods": {"on_each_member's_sign": {"agree": 2, "disagree": 0, "too_close_to_tell": 1}, "on_each_pair's_order": {"agree": 2, "disagree": 0, "too_close_to_tell": 1}}, "PBE0-D3(BJ) against ωB97M-V": {"on_each_member's_sign": {"agree": 2, "disagree": 0, "too_close_to_tell": 1}, "on_each_pair's_order": {"agree": 2, "disagree": 0, "too_close_to_tell": 1}, "mean_difference": 0.00667, "mean_absolute_difference_as_percent_of_the_mean_size": 4.7, "mean_absolute_difference_in_changes_between_members_as_percent_of_their_mean_size": 4.2}, "r²SCAN-D4 against ωB97M-V": {"on_each_member's_sign": {"agree": 2, "disagree": 0, "too_close_to_tell": 1}, "on_each_pair's_order": {"agree": 2, "disagree": 0, "too_close_to_tell": 1}, "mean_difference": -0.157, "mean_absolute_difference_as_percent_of_the_mean_size": 109.3, "mean_absolute_difference_in_changes_between_members_as_percent_of_their_mean_size": 12.5}, "B2GP-PLYP-D3(BJ) against ωB97M-V": {"on_each_member's_sign": {"agree": 2, "disagree": 0, "too_close_to_tell": 1}, "on_each_pair's_order": {"agree": 2, "disagree": 0, "too_close_to_tell": 1}, "mean_difference": -0.04, "mean_absolute_difference_as_percent_of_the_mean_size": 27.9, "mean_absolute_difference_in_changes_between_members_as_percent_of_their_mean_size": 12.5}, "CCSD(T) against ωB97M-V": {"on_each_member's_sign": {"agree": 2, "disagree": 0, "too_close_to_tell": 1}, "on_each_pair's_order": {"agree": 2, "disagree": 0, "too_close_to_tell": 1}, "mean_difference": -0.00333, "mean_absolute_difference_as_percent_of_the_mean_size": 2.3, "mean_absolute_difference_in_changes_between_members_as_percent_of_their_mean_size": 4.2}}}, {"quantity": "the threshold at 0 K of dissociative ionisation, in eV", "methods_and_checks": ["A threshold is the least energy that an electron has to bring for the parts at rest, with no barrier or resonance calculated, and a negative one means that the step gives out energy. Single points in PySCF, in a triple-zeta basis with diffuse functions (quadruple zeta for CCSD(T)), on ωB97X-D3(BJ) structures, with a shared spin–orbit shift and, unless the value is vertical, zero-point energy. A member may never have been made. Each ion has the lowest form that any start reached. Other isomers weren't searched for, and may lie lower. The check that follows covers only the members that are marked as within it. On 16 measured thresholds of dissociative ionisation (of halomethanes, three hydrides and three carbonyls), ωB97M-V is off by a mean of 0.25 eV (2.1%), which passes the limit of 3% that was set beforehand, as do its trends."], "members": [{"member": "e⁻ + CH2FCl → CH2F⁺ + Cl + 2 e⁻ (X = F)", "note": "It's within the check.", "ωB97M-V": 12.58, "PBE0-D3(BJ)": 12.72, "r²SCAN-D4": 12.73, "B2GP-PLYP-D3(BJ)": 12.5, "CCSD(T)": 12.56}, {"member": "e⁻ + CH2ClBr → CH2Br⁺ + Cl + 2 e⁻ (X = Br)", "note": "It's within the check.", "ωB97M-V": 11.96, "PBE0-D3(BJ)": 12.05, "r²SCAN-D4": 12.01, "B2GP-PLYP-D3(BJ)": 11.86, "CCSD(T)": 11.9}, {"member": "e⁻ + CH2ClI → CH2I⁺ + Cl + 2 e⁻ (X = I)", "note": "It's within the check.", "ωB97M-V": 11.74, "PBE0-D3(BJ)": 11.79, "r²SCAN-D4": 11.73, "B2GP-PLYP-D3(BJ)": 11.58, "CCSD(T)": 11.57}], "agreement": {"margin": 0.05, "all methods": {"on_each_member's_sign": {"agree": 3, "disagree": 0}, "on_each_pair's_order": {"agree": 3, "disagree": 0}}, "PBE0-D3(BJ) against ωB97M-V": {"on_each_member's_sign": {"agree": 3, "disagree": 0}, "on_each_pair's_order": {"agree": 3, "disagree": 0}, "mean_difference": 0.0933, "mean_absolute_difference_as_percent_of_the_mean_size": 0.8, "mean_absolute_difference_in_changes_between_members_as_percent_of_their_mean_size": 10.7}, "r²SCAN-D4 against ωB97M-V": {"on_each_member's_sign": {"agree": 3, "disagree": 0}, "on_each_pair's_order": {"agree": 3, "disagree": 0}, "mean_difference": 0.0633, "mean_absolute_difference_as_percent_of_the_mean_size": 0.6, "mean_absolute_difference_in_changes_between_members_as_percent_of_their_mean_size": 19.0}, "B2GP-PLYP-D3(BJ) against ωB97M-V": {"on_each_member's_sign": {"agree": 3, "disagree": 0}, "on_each_pair's_order": {"agree": 3, "disagree": 0}, "mean_difference": -0.113, "mean_absolute_difference_as_percent_of_the_mean_size": 0.9, "mean_absolute_difference_in_changes_between_members_as_percent_of_their_mean_size": 9.5}, "CCSD(T) against ωB97M-V": {"on_each_member's_sign": {"agree": 3, "disagree": 0}, "on_each_pair's_order": {"agree": 3, "disagree": 0}, "mean_difference": -0.0833, "mean_absolute_difference_as_percent_of_the_mean_size": 0.7, "mean_absolute_difference_in_changes_between_members_as_percent_of_their_mean_size": 17.9}}}, {"quantity": "the threshold at 0 K of dissociative attachment, with the electron on what remains, in eV", "methods_and_checks": ["A threshold is the least energy that an electron has to bring for the parts at rest, with no barrier or resonance calculated, and a negative one means that the step gives out energy. Single points in PySCF, in a triple-zeta basis with diffuse functions (quadruple zeta for CCSD(T)), on ωB97X-D3(BJ) structures, with a shared spin–orbit shift and, unless the value is vertical, zero-point energy. A member may never have been made. Each ion has the lowest form that any start reached. Other isomers weren't searched for, and may lie lower. Thresholds of attachment aren't checked against measurements."], "members": [{"member": "e⁻ + CH2FCl → CH2F⁻ + Cl (X = F)", "ωB97M-V": 3.41, "PBE0-D3(BJ)": 3.55, "r²SCAN-D4": 3.48, "B2GP-PLYP-D3(BJ)": 3.39, "CCSD(T)": 3.37}, {"member": "e⁻ + CH2ClBr → CH2Br⁻ + Cl (X = Br)", "ωB97M-V": 2.5, "PBE0-D3(BJ)": 2.61, "r²SCAN-D4": 2.52, "B2GP-PLYP-D3(BJ)": 2.49, "CCSD(T)": 2.43}, {"member": "e⁻ + CH2ClI → CH2I⁻ + Cl (X = I)", "ωB97M-V": 2.27, "PBE0-D3(BJ)": 2.35, "r²SCAN-D4": 2.26, "B2GP-PLYP-D3(BJ)": 2.26, "CCSD(T)": 2.19}], "agreement": {"margin": 0.05, "all methods": {"on_each_member's_sign": {"agree": 3, "disagree": 0}, "on_each_pair's_order": {"agree": 3, "disagree": 0}}, "PBE0-D3(BJ) against ωB97M-V": {"on_each_member's_sign": {"agree": 3, "disagree": 0}, "on_each_pair's_order": {"agree": 3, "disagree": 0}, "mean_difference": 0.11, "mean_absolute_difference_as_percent_of_the_mean_size": 4.0, "mean_absolute_difference_in_changes_between_members_as_percent_of_their_mean_size": 5.3}, "r²SCAN-D4 against ωB97M-V": {"on_each_member's_sign": {"agree": 3, "disagree": 0}, "on_each_pair's_order": {"agree": 3, "disagree": 0}, "mean_difference": 0.0267, "mean_absolute_difference_as_percent_of_the_mean_size": 1.2, "mean_absolute_difference_in_changes_between_members_as_percent_of_their_mean_size": 7.0}, "B2GP-PLYP-D3(BJ) against ωB97M-V": {"on_each_member's_sign": {"agree": 3, "disagree": 0}, "on_each_pair's_order": {"agree": 3, "disagree": 0}, "mean_difference": -0.0133, "mean_absolute_difference_as_percent_of_the_mean_size": 0.5, "mean_absolute_difference_in_changes_between_members_as_percent_of_their_mean_size": 0.9}, "CCSD(T) against ωB97M-V": {"on_each_member's_sign": {"agree": 3, "disagree": 0}, "on_each_pair's_order": {"agree": 3, "disagree": 0}, "mean_difference": -0.0633, "mean_absolute_difference_as_percent_of_the_mean_size": 2.3, "mean_absolute_difference_in_changes_between_members_as_percent_of_their_mean_size": 3.5}}}]}